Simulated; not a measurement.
{"material": "amorphous Ta₅₃Ti₃₆Ge₁₁ oxide", "family": "optical oxide films and glasses", "design": {"base": "Ta", "second": "Ti", "second_percent": 36, "third": "Ge", "third_percent": 11, "fourth": null, "fourth_percent": 0}, "nominal_atomic_percent": {"Ge": 3.37, "O": 69.37, "Ta": 16.23, "Ti": 11.03}, "method": "One cell of this glass, which learned potentials quenched from the melt and DFT then relaxed. One cell's values scatter about the glass's. Springs kept the hot anions from pairing. So fast a quench leaves more disorder than a real glass has, and the composition may really crystallise or unmix. VASP then calculated the cells in r²SCAN+rVV10 at one k-point, without spin. A cell counts as relaxed if no force is over 0.15 eV/Å. A learned potential proposes how the ions follow a strain or a field, and directions in which it slides are pinned. That can leave one cell's modulus a fifth too high. The moduli are Voigt's averages, an upper bound. Neighbours are counted within 1.32 times the cation's usual distance to its three nearest anions, and their means are over the cations. The mean bond length averages each kind of bond's median. The formation energy is from the elements' crystals and molecules, whose runs had their own cutoff and k-meshes, with no correction. The electrons' responses are plain r²SCAN's. The spectrum is of independent electrons on a finer mesh, with the empty bands raised by HSE06's shift. Tauc's line is fitted where α is 30,000 to 200,000 per cm, and no gap is given where it ends well below the cells' lowest transitions. The index is at 633 nm, from ε∞ in a finite field, with that spectrum's dispersion.", "check_against_measurements": {"summary": "Against measurements on dense films and bulk glasses of oxides and oxynitrides, this method's mean error, and its root-mean-square error in a change, were: density 1% low and 5% (45 cases); Young's modulus 18% low and 21% (29 cases); index 1% high and 3% (34 cases); dielectric constant κ 3% low and 37% (76 cases); Tauc gap 13% low and 23% (31 cases, and 1 with no value). Over amorphous materials of all sorts, they were 1% high and 2% for 50 bond lengths, and 1% high and 13% for 53 coordination numbers. No formation energy or thermal conductivity was compared.", "properties": {"density": {"bar": "met", "least_change_taken_as_resolved": "12%"}, "Young's modulus": {"bar": "missed, with an error in a change of 21% (23% among films), against a bar of 11% and 64% for predicting no change", "least_change_taken_as_resolved": "26%"}, "refractive index": {"bar": "missed, with an error in a change of 4.1% among films, against a bar of 3.5% and 19% for predicting no change", "least_change_taken_as_resolved": "7%"}, "dielectric constant κ": {"bar": "missed, with an error in a change of 37% (45% among films), against a bar of 15% and 90% for predicting no change", "least_change_taken_as_resolved": "57%"}, "Tauc gap": {"bar": "missed, with an error in a change of 23%, against a bar of 9% and 39% for predicting no change", "least_change_taken_as_resolved": "26%"}, "mean bond length": {"bar": "missed, with an error in a change of 2.7% among films, against a bar of 2% and 22% for predicting no change", "least_change_taken_as_resolved": "4%"}, "mean coordination number": {"bar": "missed, with an error in a change of 13% (15% among films), against a bar of 10% and 69% for predicting no change", "least_change_taken_as_resolved": "17%"}}}, "atoms_in_the_cell": {"Ge": 3, "O": 68, "Ta": 16, "Ti": 11}, "density_g_per_cm3": 5.849, "youngs_modulus_gpa": 95.064, "mean_coordination": 5.467, "mean_bond_length_angstrom": 1.93, "formation_energy_ev_per_atom": -2.975, "static_dielectric_constant": 17.101, "refractive_index": 2.106, "tauc_gap_ev": 4.301, "bulk_modulus_gpa": 78.226, "shear_modulus_gpa": 36.635, "electronic_dielectric_constant": 4.236, "hse06_gap_between_levels_at_gamma_ev": 4.218, "failures": [], "structure_from_the_learned_potential": {"cubic_cell_side_angstrom": 11.032, "positions_angstrom": {"Ge": [[6.566, 5.321, 3.167], [11.032, 5.452, 5.127], [5.096, 0.385, 7.51]], "O": [[10.469, 9.167, 2.634], [10.59, 8.296, 6.456], [1.093, 5.793, 6.499], [4.196, 4.286, 1.14], [9.041, 10.31, 7.361], [4.241, 10.15, 4.722], [9.535, 5.366, 6.026], [8.253, 8.879, 1.402], [7.095, 9.78, 4.728], [5.704, 6.457, 10.129], [6.662, 10.632, 2.552], [10.171, 3.375, 7.702], [5.058, 1.563, 8.818], [2.258, 0.825, 5.037], [0.01, 6.824, 4.045], [5.348, 7.651, 4.867], [3.451, 10.803, 7.279], [6.4, 3.738, 10.427], [7.685, 1.254, 8.746], [8.631, 8.099, 3.886], [1.539, 3.83, 8.954], [7.581, 8.307, 9.591], [3.344, 8.951, 9.488], [9.108, 10.36, 10.311], [8.259, 2.116, 0.196], [1.787, 10.195, 2.527], [2.319, 6.524, 8.479], [0.551, 1.813, 3.156], [2.231, 3.315, 6.343], [0.321, 3.957, 4.269], [5.666, 8.739, 0.502], [2.795, 1.819, 1.321], [5.04, 7.343, 7.875], [6.162, 10.078, 7.933], [9.291, 0.362, 2.103], [5.366, 1.587, 0.707], [10.592, 1.241, 9.445], [5.722, 0.998, 6.001], [10.334, 6.356, 8.483], [8.035, 5.947, 0.106], [2.345, 5.66, 3.619], [2.153, 0.184, 9.963], [2.596, 8.177, 4.438], [6.673, 6.789, 2.203], [6.942, 4.041, 2.059], [3.115, 3.082, 3.503], [5.036, 4.969, 3.899], [7.423, 5.878, 4.592], [9.485, 4.211, 9.966], [3.702, 5.614, 6.187], [7.512, 5.332, 8.13], [0.771, 9.807, 4.655], [6.601, 10.926, 10.459], [7.65, 7.751, 6.872], [3.914, 10.318, 1.133], [1.565, 7.434, 1.624], [9.54, 4.252, 1.881], [1.354, 4.577, 1.492], [9.619, 10.799, 4.488], [3.355, 6.22, 10.83], [10.941, 2.588, 0.445], [0.333, 0.085, 0.936], [4.114, 4.525, 8.8], [4.124, 6.919, 2.477], [2.24, 8.628, 6.959], [5.143, 1.543, 3.34], [0.877, 10.736, 7.019], [0.694, 8.849, 9.044]], "Ta": [[7.198, 7.727, 5.064], [8.428, 9.848, 3.157], [1.829, 2.565, 4.616], [9.735, 0.804, 0.177], [8.219, 4.13, 0.521], [6.78, 7.033, 8.422], [0.65, 7.481, 7.764], [2.531, 9.947, 5.571], [10.928, 3.07, 9.422], [2.302, 0.132, 0.835], [2.655, 4.748, 7.532], [0.98, 8.209, 3.234], [7.854, 10.435, 8.798], [7.17, 7.645, 0.601], [3.872, 6.425, 4.439], [2.798, 5.932, 1.645]], "Ti": [[0.139, 3.473, 2.072], [4.39, 2.534, 2.034], [2.049, 10.047, 8.574], [6.383, 1.78, 10.073], [10.427, 10.097, 6.164], [5.697, 10.53, 0.966], [5.666, 0.117, 4.395], [0.064, 10.99, 2.983], [4.842, 4.799, 10.447], [9.314, 4.997, 7.787], [3.835, 7.305, 9.33]]}}, "structure_relaxed_by_dft": {"cubic_cell_side_angstrom": 11.031, "positions_angstrom": {"Ge": [[6.577, 5.319, 3.172], [0.006, 5.459, 5.114], [5.085, 0.381, 7.527]], "O": [[10.474, 9.188, 2.634], [10.572, 8.296, 6.45], [1.1, 5.804, 6.489], [4.196, 4.293, 1.146], [9.035, 10.303, 7.364], [4.247, 10.151, 4.711], [9.537, 5.37, 6.012], [8.259, 8.895, 1.405], [7.102, 9.782, 4.738], [5.726, 6.456, 10.14], [6.665, 10.641, 2.56], [10.169, 3.365, 7.689], [5.048, 1.567, 8.833], [2.235, 0.82, 5.031], [0.01, 6.828, 4.028], [5.359, 7.647, 4.864], [3.439, 10.799, 7.272], [6.409, 3.742, 10.433], [7.673, 1.251, 8.748], [8.642, 8.106, 3.88], [1.54, 3.831, 8.933], [7.586, 8.312, 9.594], [3.337, 8.964, 9.462], [9.111, 10.361, 10.323], [8.256, 2.105, 0.199], [1.801, 10.176, 2.544], [2.301, 6.521, 8.488], [0.551, 1.814, 3.139], [2.234, 3.333, 6.32], [0.313, 3.95, 4.259], [5.667, 8.732, 0.497], [2.802, 1.827, 1.311], [5.036, 7.339, 7.886], [6.144, 10.068, 7.954], [9.291, 0.376, 2.117], [5.37, 1.582, 0.718], [10.591, 1.228, 9.438], [5.717, 0.996, 6.014], [10.319, 6.34, 8.473], [8.054, 5.954, 0.109], [2.343, 5.655, 3.616], [2.156, 0.187, 9.967], [2.599, 8.169, 4.44], [6.675, 6.793, 2.204], [6.947, 4.036, 2.055], [3.115, 3.089, 3.485], [5.045, 4.965, 3.915], [7.443, 5.88, 4.591], [9.48, 4.192, 9.961], [3.718, 5.622, 6.191], [7.504, 5.313, 8.144], [0.774, 9.787, 4.661], [6.599, 10.921, 10.464], [7.648, 7.748, 6.881], [3.914, 10.309, 1.138], [1.576, 7.444, 1.605], [9.539, 4.251, 1.876], [1.339, 4.586, 1.474], [9.632, 10.81, 4.493], [3.372, 6.225, 10.829], [10.94, 2.575, 0.439], [0.34, 0.074, 0.958], [4.12, 4.547, 8.803], [4.128, 6.918, 2.475], [2.214, 8.619, 6.959], [5.154, 1.546, 3.348], [0.872, 10.735, 7.022], [0.68, 8.844, 9.057]], "Ta": [[7.21, 7.73, 5.066], [8.434, 9.862, 3.157], [1.826, 2.57, 4.606], [9.746, 0.807, 0.193], [8.21, 4.125, 0.507], [6.785, 7.018, 8.433], [0.638, 7.479, 7.763], [2.541, 9.946, 5.571], [10.931, 3.058, 9.41], [2.307, 0.13, 0.84], [2.652, 4.764, 7.524], [0.998, 8.216, 3.225], [7.849, 10.426, 8.815], [7.184, 7.649, 0.601], [3.88, 6.43, 4.44], [2.796, 5.929, 1.644]], "Ti": [[0.131, 3.476, 2.067], [4.394, 2.538, 2.047], [2.015, 10.059, 8.569], [6.382, 1.782, 10.084], [10.413, 10.099, 6.167], [5.701, 10.523, 0.972], [5.674, 0.128, 4.405], [0.076, 10.986, 3.004], [4.844, 4.812, 10.451], [9.301, 4.983, 7.768], [3.825, 7.319, 9.321]]}}, "run_times": ["melt and quench on the learned potential PET-MAD-S 1.6 (with VASP's single points, to correct its pressure), 6 runs (98 to 101 atoms): 6,969 to 10,234 s each on 4 vCPUs (AMD EPYC).", "r²SCAN+rVV10 relaxation in VASP, 6 runs (98 to 101 atoms): 642 to 6,403 s each on 16 vCPUs (AMD EPYC, Intel Xeon).", "r²SCAN response to a field in VASP, 4 runs (98 to 101 atoms): 1,176 to 2,462 s each on 16 vCPUs (AMD EPYC, Intel Xeon).", "r²SCAN response to a field in VASP (again, by damped steps, as the Born charges had missed their sum rule) (98 atoms): 3,397 s on 16 vCPUs (AMD EPYC).", "r²SCAN+rVV10 force constants in VASP, 4 runs (98 to 101 atoms): 1,155 to 1,377 s each on 16 vCPUs (AMD EPYC, Intel Xeon).", "r²SCAN+rVV10 elastic constants in VASP, 6 runs (98 to 101 atoms): 2,179 to 3,060 s each on 16 vCPUs (AMD EPYC, Intel Xeon).", "HSE06 levels in VASP, 4 runs (98 to 101 atoms): 198 to 370 s each on 16 vCPUs (AMD EPYC, Intel Xeon).", "r²SCAN optical spectrum in VASP, 4 runs (98 to 101 atoms): 624 to 917 s each on 16 vCPUs (AMD EPYC, Intel Xeon)."]}